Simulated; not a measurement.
{"formula": "Ba3CrZr2O9", "space_group": "C2/m", "property": "phonon spectrum", "method": {"name": "harmonic phonons by finite displacements in r²SCAN+U", "program": "The DFT code for the forces and phonopy 4.13 for the interpolation, with our own scripts for the force constants and sums", "known_error": "In our tests of r²SCAN on magnetic insulators, mostly with a U, the highest optical frequency at Γ, without any longitudinal shift, was typically 1% from the measured one and at worst 35% (17 crystals), and the entropy, which lacks the spins' part, up to 22% too low (4)."}, "notes": ["The force constants are from frozen waves at 6 distinct wavevectors, on a superlattice that is at least 11 Å across.", "The LO–TO splitting is from Born charges and ε∞ found by perturbation theory with PBEsol+U, on the crystal as relaxed in PBEsol+U, with a U of 2.8 eV on Cr, so the longitudinal modes and the highest frequency are less sure than the rest.", "The optical frequencies at Γ are without the shift of the longitudinal modes.", "The sums over the modes are given whether or not the crystal survives to each temperature, and leave out anharmonicity, thermal expansion and the spins' part.", "An instability between the calculated wavevectors could be missed, as could a weak one to a uniform strain.", "The Debye temperature is that of a Debye spectrum with the same mean frequency, and can lie far from the usual one, which rests on the sound waves.", "The dispersion's lines are in the reciprocal axes of the conventional cell, and run from Γ up to the wave that doubles the primitive cell. A point with * is interpolated, which is least sure for the lowest branches, and can make a real mode imaginary. At ζ = 0 the longitudinal modes have their shift for that direction.", "Wavevectors q are in the reciprocal axes of the conventional cell.", "The remaining notes are on the crystal's structure and ground state.", "r²SCAN+U can choose the wrong magnetic order, or give one to a crystal that really has none.", "With a U, an order of the d orbitals can distort a crystal far more than it really does."], "caution": "Some of these results are doubtful; see the notes after them.", "values": {"has_imaginary_modes": false, "highest_frequency_cm-1": 790, "optical_frequencies_at_gamma_cm-1": [95, 105, 105, 107, 110, 110, 135, 139, 144, 149, 161, 162, 175, 176, 179, 181, 182, 253, 262, 266, 269, 280, 280, 285, 308, 326, 341, 374, 377, 380, 393, 420, 429, 437, 478, 478, 484, 514, 526, 533, 729, 782], "highest_longitudinal_frequency_at_gamma_cm-1": 787, "frequencies_at_zone_boundary_cm-1": {"q = (0, 0, 1/2)": [72, 72, 78, 79, 99, 111, 119, 119, 120, 121, 129, 130, 164, 167, 173, 173, 174, 194, 197, 209, 225, 253, 280, 290, 301, 305, 307, 317, 325, 360, 364, 390, 390, 408, 421, 430, 461, 480, 491, 498, 530, 531, 688, 707, 790], "q = (1, 0, 0)": [81, 87, 89, 96, 100, 101, 102, 103, 105, 143, 166, 178, 186, 191, 197, 197, 203, 212, 221, 225, 241, 244, 258, 284, 305, 305, 313, 318, 326, 340, 342, 401, 405, 420, 426, 434, 451, 472, 473, 496, 518, 532, 702, 714, 761], "q = (1/2, 1/2, 0)": [81, 88, 91, 96, 98, 100, 101, 102, 112, 135, 155, 169, 180, 191, 197, 202, 216, 216, 230, 241, 246, 246, 280, 296, 300, 307, 315, 324, 328, 342, 368, 387, 402, 427, 433, 440, 458, 467, 476, 490, 502, 540, 702, 736, 747], "q = (1, 0, 1/2)": [87, 92, 94, 95, 100, 101, 102, 111, 134, 140, 145, 165, 180, 181, 184, 187, 202, 208, 218, 224, 230, 256, 276, 284, 293, 294, 297, 320, 325, 344, 356, 371, 389, 428, 447, 451, 456, 465, 470, 481, 506, 536, 682, 720, 767], "q = (1/2, 1/2, 1/2)": [87, 93, 95, 96, 100, 100, 102, 107, 126, 142, 152, 175, 182, 188, 198, 202, 205, 213, 231, 247, 256, 270, 275, 283, 290, 298, 303, 305, 326, 349, 359, 382, 384, 431, 441, 454, 458, 468, 473, 483, 514, 533, 696, 722, 755]}, "dispersion_cm-1": {"(ζ, 0, 0)": {"ζ = 0": [0, 0, 0, 97, 105, 105, 107, 110, 110, 135, 143, 149, 149, 162, 173, 175, 176, 181, 182, 205, 262, 266, 269, 280, 280, 285, 303, 319, 326, 365, 374, 380, 393, 420, 429, 434, 442, 478, 479, 514, 523, 533, 651, 729, 782], "ζ = 1/2*": [56, 58, 91, 95, 102, 102, 104, 108, 109, 143, 151, 157, 161, 167, 185, 192, 193, 198, 213, 225, 243, 251, 262, 268, 281, 296, 312, 322, 324, 355, 367, 388, 402, 423, 427, 443, 448, 472, 475, 489, 529, 532, 669, 727, 774], "ζ = 1": [81, 87, 89, 96, 100, 101, 102, 103, 105, 143, 166, 178, 186, 191, 197, 197, 203, 212, 221, 225, 241, 244, 258, 284, 305, 305, 313, 318, 326, 340, 342, 401, 405, 420, 426, 434, 451, 472, 473, 496, 518, 532, 702, 714, 761]}, "(0, ζ, 0)": {"ζ = 0": [0, 0, 0, 95, 105, 105, 107, 110, 111, 139, 144, 144, 161, 162, 171, 175, 179, 181, 182, 253, 259, 262, 266, 280, 280, 285, 308, 314, 341, 372, 374, 377, 393, 420, 429, 431, 437, 478, 484, 514, 518, 526, 662, 729, 782], "ζ = 1/2*": [77, 85, 92, 97, 100, 101, 103, 105, 114, 147, 162, 166, 181, 181, 183, 207, 218, 225, 229, 234, 234, 276, 279, 286, 298, 299, 323, 325, 336, 346, 362, 377, 398, 432, 438, 445, 454, 464, 469, 490, 520, 528, 705, 736, 745], "ζ = 1": [81, 87, 89, 96, 100, 101, 102, 103, 105, 143, 166, 178, 186, 191, 197, 197, 203, 212, 221, 225, 241, 244, 258, 284, 305, 305, 313, 318, 326, 340, 342, 401, 405, 420, 426, 434, 451, 472, 473, 496, 518, 532, 702, 714, 761]}, "(0, 0, ζ)": {"ζ = 0": [0, 0, 0, 97, 105, 105, 107, 110, 110, 135, 142, 148, 149, 162, 170, 175, 176, 181, 182, 233, 261, 266, 269, 280, 280, 285, 292, 326, 341, 374, 376, 380, 393, 406, 420, 429, 448, 478, 483, 514, 523, 533, 651, 729, 787], "ζ = 1/4*": [45, 45, 75, 94, 94, 98, 115, 116, 116, 134, 141, 144, 150, 151, 154, 171, 183, 185, 202, 240, 246, 248, 267, 278, 286, 289, 315, 327, 336, 363, 367, 387, 394, 407, 421, 426, 457, 479, 486, 506, 528, 532, 665, 722, 789], "ζ = 1/2": [72, 72, 78, 79, 99, 111, 119, 119, 120, 121, 129, 130, 164, 167, 173, 173, 174, 194, 197, 209, 225, 253, 280, 290, 301, 305, 307, 317, 325, 360, 364, 390, 390, 408, 421, 430, 461, 480, 491, 498, 530, 531, 688, 707, 790]}}, "density_of_states": {"bin_width_cm-1": 40, "percent_of_modes": [0, 2, 17, 5, 11, 9, 7, 10, 6, 6, 5, 9, 4, 3, 0, 0, 0, 3, 2, 1]}, "mean_frequency_cm-1": 299, "mean_frequency_by_element_cm-1": {"Ba": 109, "Cr": 302, "Zr": 229, "O": 377}, "debye_temperature_of_the_mean_frequency_K": 573, "widest_gap_cm-1": 102, "branch_groups": [{"branches": 42, "range_cm-1": [0, 542], "kinetic_energy_percent": {"O": 57, "Ba": 21, "Zr": 14}}, {"branches": 3, "range_cm-1": [644, 790], "kinetic_energy_percent": {"O": 96}}], "zero_point_energy_meV_per_atom": 55.5, "vibrational_free_energy_meV_per_atom": {"50 K": 55, "100 K": 53, "200 K": 42, "298 K": 23, "600 K": -76, "1000 K": -263}, "vibrational_entropy_J_per_K_mol_atoms": {"50 K": 1.6, "100 K": 6.0, "200 K": 15.4, "298 K": 22.9, "600 K": 38.5, "1000 K": 50.8}, "isochoric_heat_capacity_J_per_K_mol_atoms": {"50 K": 3.7, "100 K": 9.7, "200 K": 17.1, "298 K": 20.5, "600 K": 23.6, "1000 K": 24.4}, "isochoric_specific_heat_at_298_K_J_per_g_K": 0.389, "mean_on_site_force_constant_N_per_m": {"Ba": 112, "Cr": 323, "Zr": 337, "O": 160}, "rms_displacement_along_one_axis_at_298_K_Å": {"Ba": 0.075, "Cr": 0.058, "Zr": 0.055, "O": 0.082}, "rms_displacement_along_one_axis_at_0_K_Å": {"Ba": 0.035, "Cr": 0.036, "Zr": 0.031, "O": 0.059}, "rms_displacement_by_axis_at_298_K_Å": {"Ba": {"a": 0.075, "b": 0.075, "c": 0.076}, "Cr": {"a": 0.056, "b": 0.058, "c": 0.058}, "Zr": {"a": 0.055, "b": 0.056, "c": 0.055}, "O": {"a": 0.081, "b": 0.083, "c": 0.082}}}, "structure": {"cell": {"a": 10.088, "b": 5.779, "c": 7.115, "beta": 90.6}, "sites": [["Ba", "2a", 0, 0, 0], ["Ba", "4i", 0.3329, 0, 0.6635], ["Cr", "2c", 0, 0, 0.5], ["Zr", "4i", 0.3328, 0, 0.1752], ["O", "2b", 0, 0.5, 0], ["O", "4e", 0.25, 0.25, 0], ["O", "4i", 0.1642, 0, 0.3407], ["O", "8j", 0.0775, 0.2366, 0.6567]], "relaxed_in": "r²SCAN+U (U = 1 eV on Cr)", "starting_structure": "a calculated one from the Alexandria database"}, "ground_state": {"method": "r²SCAN+U", "program": "dft", "energy_above_hull_meV_per_atom": 34, "magnetic_order": "antiferromagnetic"}, "notes_on_the_results": {"notes": ["The zone's boundary is listed only where a wave doubles the cell. The softest mode there has 73% of its kinetic energy on Ba and 20% on Zr, and moves the atoms mostly along b. Ba moves furthest.", "The forces are those of its calculated antiferromagnetic order at 0 K.", "Its d or f orbitals are ordered, and how its modes split depends on which of their states the search found.", "The remaining notes are on the crystal's structure and ground state.", "The crystal's relaxation began in space group P-3m1 with 15 atoms in the primitive cell, and didn't keep that symmetry.", "In our tests on oxides of tetravalent or pentavalent Cr, so narrow a gap in r²SCAN with a U was typically a quarter of HSE06's. So it may be several times too narrow, though the only one that we could set against measurement was too wide."]}, "run_times": {"this_property": ["r²SCAN+U single point, 131 runs (spin-polarised): from 75 s (30 atoms, 128 k-points) to 5.9 min (60 atoms, 64 k-points) on 16 vCPUs, summing to 7.2 h.", "PBEsol+U single point, 2 runs (30 atoms, 24 k-points, spin-polarised): 35 to 38 s each on 4 vCPUs (AMD EPYC).", "PBEsol+U single point, 2 runs (30 atoms, spin-polarised): 36 s (128 k-points) and 44 s (108 k-points) on 16 vCPUs (AMD EPYC).", "PBEsol+U search for the lowest filling of the orbitals (30 atoms, 9 k-points, spin-polarised, light settings): 62 s on 4 vCPUs (AMD EPYC).", "PBEsol+U relaxation (30 atoms, 45 k-points, spin-polarised, 8 steps): 56 s on 16 vCPUs (AMD EPYC).", "PBEsol+U single point with band energies, 3 runs (30 atoms, 108 k-points, spin-polarised): from 38 s (bands at 10 k-points) to 62 s (bands at 102 k-points) on 16 vCPUs (AMD EPYC), summing to 2.4 min.", "PBEsol+U DFPT permittivity and Born charges with their ground state (30 atoms, 108 k-points, further k-points of its own for the field's response, spin-polarised): 12 min on 16 vCPUs (AMD EPYC).", "phonopy, phonon spectrum and thermal properties from given force constants (15 atoms): 5 s on 4 vCPUs (AMD EPYC).", "phonopy, phonon density of states from given force constants (15 atoms): 3 s on 4 vCPUs (AMD EPYC).", "phonopy, phonon dispersion from given force constants (15 atoms): 2 s on 4 vCPUs (AMD EPYC).", "Together these used 120 vCPU-hours."]}}